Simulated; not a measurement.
{"formula": "Na4CuPd3O8", "space_group": "C2/m", "property": "orbital make-up of the electronic states", "method": {"name": "r²SCAN+U (U = 3 eV on Cu), with Löwdin's projections of the states", "program": "our DFT code", "known_error": "In our tests on eleven compounds of Cr to Ni, VASP's U, which acts on other orbitals than our DFT code's, gave the d states 1 to 9 points more of the valence edge, in one made the lowest empty state another band's, and moved the d states' centre up by up to 0.4 eV and the anion's p down by up to 0.6 in the five where those were compared, while another choice of orbitals often changes a share by 10 to 60% of itself."}, "notes": ["Our DFT code projects the states on free atoms' orbitals, made orthogonal by Löwdin's method, and our own script averages over energy, so counts and shares are approximate.", "A shell's centre is the mean energy of the middle 80% of its filled states, over all its element's atoms, and its marks are the means around their 10% and 90% points. Its count includes its share of the bonds, so a formally empty shell has one too.", "What a shell has below the lowest energy that is counted, as in the 2s bands of N, O and F, is left out, so its count can be short.", "Energies are from the valence-band top, and states are counted down to −12 eV. A shell may have gaps between its marks, so its centre is a mean and needn't be a level. Weight in a distant band can pull a mark far out, and the centre too.", "The U lowers the filled states of the shell that it acts on and raises the empty ones, so these figures depend on its size.", "The shares of the highest filled and the lowest empty state are means over any states that are degenerate with them. Those within 0.3 eV can differ, since a flatter band nearby can outweigh that state.", "The rest of the states lies in shells that aren't named, such as most elements' outer s, or in no orbital, as between the atoms. Most metals' empty p shells aren't projected on, so their neighbours' counts and shares take in part of that weight.", "The remaining notes are on the crystal's structure and ground state.", "In our tests on ten oxides and oxychlorides of divalent Cu, the gap in r²SCAN with a U missed measured ones by 0.4 eV on average, and was from 1.0 too narrow to 0.4 too wide.", "r²SCAN+U can choose the wrong magnetic order, or give one to a crystal that really has none.", "Where Cu is beyond divalent, the gap and the moments can be false: r²SCAN with a U gave both to LaCuO₃, whose films are paramagnetic metals (Wang et al., arXiv:2504.07369, 2025)."], "caution": "The crystal's structure or ground state is in some doubt; see the notes after the results.", "values": {"filled_shells": {"Cu 3d": {"electrons_per_atom": 9.2, "centre_eV": -4.13, "lower_mark_eV": -6.2, "upper_mark_eV": -2.4}, "Pd 4d": {"electrons_per_atom": 8.1, "centre_eV": -3.36, "lower_mark_eV": -6.2, "upper_mark_eV": -0.6}, "O 2p": {"electrons_per_atom": 5.0, "centre_eV": -3.39, "lower_mark_eV": -6.1, "upper_mark_eV": -0.9}}, "shares_within_0.3_eV_of_the_valence_band_top_percent": {"Pd 4d": 48, "O 2p": 47, "the rest": 5}, "shares_within_0.3_eV_of_the_conduction_band_bottom_percent": {"O 2p": 35, "Pd 4d": 28, "Cu 3d": 26, "the rest": 11}, "shares_of_the_highest_filled_state_percent": {"O 2p": 53, "Pd 4d": 43, "the rest": 4}, "shares_of_the_lowest_empty_state_percent": {"Pd 4d": 42, "O 2p": 35, "the rest": 23}}, "structure": {"cell": {"a": 11.59, "b": 5.976, "c": 6.049, "beta": 118.66}, "sites": [["Na", "2a", 0, 0, 0], ["Na", "2b", 0, 0.5, 0], ["Na", "4f", 0.25, 0.25, 0.5], ["Cu", "2c", 0, 0, 0.5], ["Pd", "2d", 0, 0.5, 0.5], ["Pd", "4e", 0.25, 0.25, 0], ["O", "4i", 0.2193, 0, 0.1887], ["O", "4i", 0.274, 0, 0.8024], ["O", "8j", 0.0528, 0.2456, 0.7497]], "relaxed_in": "r²SCAN+U (U = 3 eV on Cu)", "starting_structure": "a calculated one from the Alexandria database"}, "ground_state": {"method": "r²SCAN+U", "program": "our DFT code", "energy_above_hull_meV_per_atom": 24, "magnetic_order": "antiferromagnetic"}, "notes_on_the_results": {"notes": ["The remaining notes are on the crystal's structure and ground state.", "The electrons with a U may settle in several states, and this is the lowest that a search found in this cell."]}, "run_times": {"this_property": ["Our DFT code, r²SCAN+U single point with density of states (32 atoms, 48 k-points, 567-point k-mesh for the density of states, spin-polarised): 4.0 min on 16 vCPUs (Intel Xeon)."]}}